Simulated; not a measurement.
{"formula": "KSrNb2O6F", "space_group": "Immm", "property": "surface energy and band edges", "of": {"face": "(0 0 1)", "termination": "K, with 2 O at 1.11 Å beneath it as cut"}, "method": {"name": "r²SCAN on a slab, with HSE06 for the band edges that are marked so", "program": "dft", "known_error": "In our tests on ten faces, ionisation energies were on average 0.4 eV off in HSE06 and 0.8 in r²SCAN, and up to 1.1 and 1.7 too low (MgO), and seven faces' affinities 0.3 and 0.4 eV off on average, and up to 0.9 and 1.2; the surface energy is untested."}, "notes": ["The cut breaks 13.5 K–O (2.76 Å) bonds per nm², for the two new faces together.", "The slab is bare and stoichiometric. A learned potential (PET-OMat) chose its cut and starting positions, from which r²SCAN relaxed it, with its middle held. A reconstruction may have been missed.", "The remaining notes are on the crystal's structure and ground state.", "The gap in r²SCAN is typically 20 to 30% too narrow, by our tests."], "values": {"surface_energy_J_per_m2": 0.33, "ionisation_energy_eV": 4.71, "electron_affinity_eV": 2.3, "ionisation_energy_hse06_eV": 5.44, "electron_affinity_hse06_eV": 2.04, "gap_at_face_eV": 2.41, "tensile_surface_stress_averaged_over_directions_N_per_m": -0.6, "outer_atoms_move_out_from_slab_middle_A": {"K": -0.38}}, "structure": {"cell": {"a": 3.861, "b": 7.682, "c": 22.413}, "sites": [["K", "4i", 0, 0, 0.2351], ["Sr", "2a", 0, 0, 0], ["Sr", "2d", 0.5, 0, 0.5], ["Nb", "8l", 0, 0.2529, 0.3929], ["O", "4i", 0, 0, 0.4091], ["O", "4j", 0.5, 0, 0.0794], ["O", "8l", 0, 0.248, 0.0847], ["O", "8l", 0, 0.2743, 0.3146], ["F", "4h", 0, 0.2321, 0.5]], "relaxed_in": "r²SCAN", "starting_structure": "a measured one from the Crystallography Open Database", "slab": {"atoms": 44, "thickness_A": 22.4, "surface_cell": {"a": 3.86, "b": 7.68, "gamma": 90.0}}}, "ground_state": {"method": "r²SCAN", "program": "dft", "energy_above_hull_meV_per_atom": 1, "magnetic_order": "none"}, "run_times": {"this_property": ["The learned potential PET-OMat, first guess at the structure, which DFT may not use (22 atoms): 15 s on 4 vCPUs (AMD EPYC).", "The learned potential PET-OMat, screening and relaxations of candidate slabs, 5 runs: from 8 s (at most 128 atoms) to 8.6 min (at most 128 atoms, 12 faces) on 16 vCPUs, summing to 17 min.", "r²SCAN relaxation in a fixed cell, 7 runs (cell with vacuum): from 9 s (22 atoms, 15 k-points, 5 steps) to 2.6 min (198 atoms, 10 k-points, 5 steps) on 16 vCPUs (AMD EPYC), summing to 9.0 min.", "r²SCAN single point, 5 runs (22 atoms): from 14 s (8 k-points, cell with vacuum) to 29 s (39 k-points) on 4 vCPUs, summing to 1.8 min.", "r²SCAN single point, 6 runs: from 17 s (44 atoms, 18 k-points, cell with vacuum) to 4.2 min (198 atoms, 24 k-points, cell with vacuum) on 16 vCPUs, summing to 9.0 min.", "r²SCAN single point with band energies, 3 runs (cell with vacuum): from 37 s (44 atoms, 18 k-points, bands at 26 k-points) to 6.0 min (198 atoms, 24 k-points, bands at 10 k-points) on 16 vCPUs (AMD EPYC), summing to 8.7 min.", "r²SCAN single point with band energies (22 atoms, 36 k-points, bands at 1 k-point): 14 s on 4 vCPUs (Intel Xeon).", "HSE06 single point (22 atoms, 36 k-points): 27 s on 16 vCPUs (AMD EPYC).", "HSE06 single point (22 atoms, 8 k-points, cell with vacuum): 19 s on 16 vCPUs (AMD EPYC).", "Together these used 12 vCPU-hours.", "These runs were for 3 cuts of its faces together."]}}